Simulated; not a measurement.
{"formula": "Y2Pt3CuSi4", "space_group": "P-4m2", "property": "orbital make-up of the electronic states", "method": {"name": "r²SCAN, with Löwdin's projections of the states", "program": "our DFT code", "known_error": "In our tests on 61 crystals, our DFT code and VASP agreed within 0.05 eV on a centre and 1 point on a share nine times in ten, but another choice of orbitals often changes a share by 10 to 60% of itself, and typically moves a centre by 0.1 eV, or by 0.3 for an early metal's d and 0.7 for a metal's p."}, "notes": ["Our DFT code projects the states on free atoms' orbitals, made orthogonal by Löwdin's method, and our own script averages over energy, so counts and shares are approximate.", "A shell's centre is the mean energy of the middle 80% of its filled states, over all its element's atoms, and its marks are the means around their 10% and 90% points. Its count includes its share of the bonds, so a formally empty shell has one too.", "Energies are from the Fermi level, and states are counted down to −12 eV, or −17 for Y 4d and Si 3p. A shell may have gaps between its marks, so its centre is a mean and needn't be a level. Weight in a distant band can pull a mark far out, and the centre too.", "Densities of states are of both spins, and are converged to about 5%, except beside narrow peaks and in dips. Those at the Fermi level are averaged over about 0.1 eV, so beside a steep edge they take in its tail.", "The rest of the states lies in shells that aren't named, such as most elements' outer s, or in no orbital, as between the atoms. Most metals' empty p shells aren't projected on, so their neighbours' counts and shares take in part of that weight.", "The d shell of Y is wide enough to take in part of the neighbours' states, so its weight in the filled states and at the Fermi level can be too high.", "These states are calculated without spin–orbit coupling, which would split Pt 5d."], "structure": {"cell": {"a": 4.124, "c": 9.919}, "sites": [["Y", "2g", 0, 0.5, 0.2466], ["Pt", "1a", 0, 0, 0], ["Pt", "2g", 0, 0.5, 0.626], ["Cu", "1b", 0.5, 0.5, 0], ["Si", "1c", 0.5, 0.5, 0.5], ["Si", "1d", 0, 0, 0.5], ["Si", "2g", 0, 0.5, 0.868]], "relaxed_in": "r²SCAN", "starting_structure": "a calculated one from the Alexandria database"}, "values": {"filled_shells": {"Y 4d": {"electrons_per_atom": 2.2, "centre_eV": -2.84, "lower_mark_eV": -8.1, "upper_mark_eV": -0.4}, "Pt 5d": {"electrons_per_atom": 8.9, "centre_eV": -4.69, "lower_mark_eV": -6.8, "upper_mark_eV": -2.3}, "Cu 3d": {"electrons_per_atom": 9.7, "centre_eV": -3.52, "lower_mark_eV": -4.7, "upper_mark_eV": -2.4}, "Si 3p": {"electrons_per_atom": 3.0, "centre_eV": -4.12, "lower_mark_eV": -7.5, "upper_mark_eV": -0.8}}, "states_at_the_fermi_level_per_eV_per_atom": 0.34, "mean_states_per_eV_per_atom_in_ranges_from_the_fermi_level": {"−1.5 to 0 eV": 0.48, "−0.3 to 0 eV": 0.37, "0 to 0.3 eV": 0.33, "0 to 1.5 eV": 0.28}, "shares_at_the_fermi_level_percent": {"Si 3p": 33, "Y 4d": 31, "Pt 5d": 17, "Cu 3d": 4, "the rest": 15}, "states_at_the_fermi_level_per_eV_per_atom_of_its_element": {"Y 4d": 0.54, "Pt 5d": 0.2, "Cu 3d": 0.12, "Si 3p": 0.29}}, "ground_state": {"method": "r²SCAN", "program": "our DFT code", "energy_above_hull_meV_per_atom": 0, "magnetic_order": "none"}, "notes_on_the_results": {"notes": ["Within 1.5 eV of the Fermi level the density of states, per eV and atom and averaged over about 0.1 eV, is highest (0.70) at −1.25 eV. Within 1.5 eV of the Fermi level it is lowest (0.24) at +1.15 eV."]}, "run_times": {"this_property": ["Our DFT code, r²SCAN single point with density of states (10 atoms, 324 k-points, 1,792-point k-mesh for the density of states): 23 s on 16 vCPUs (AMD EPYC)."]}}